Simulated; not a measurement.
{"formula": "NaBaAgSnSe4", "space_group": "I-4", "property": "Mössbauer parameters", "of": {"nucleus": "119Sn"}, "method": {"name": "r²SCAN+rVV10", "program": "dft", "known_error": "In our tests its isomer shifts missed 27 measured ones by 0.12 mm/s on average, and its splittings were typically a quarter off, and too large for tin(II)."}, "notes": ["The parameters are for atoms at rest. Velocities are for the γ ray of 23.87 keV. The splitting has the sign of eQVzz, for the excited level's tabulated quadrupole moment Q of −132 mb (Stone, IAEA, INDC(NDS)-0833, 2021).", "The isomer shift is against CaSnO₃ or SnO₂, from the density at the nucleus by a straight line that is fitted to the measured shifts of 27 sites. How well it ranks similar crystals hasn't been tested.", "Spin–orbit coupling is left out, which can move the gradients at and beside Sn. In our tests it moved some heavy elements' by next to nothing, and Bi's in Bi₂Se₃ by over half.", "The remaining notes are on the crystal's structure and ground state.", "r²SCAN+rVV10 puts Cu's and Ag's filled d levels too high, so such a compound's gap is typically 0.6 to 1.1 eV too narrow, and can close."], "values": {"sites": {"Sn": {"isomer_shift_mm_per_s": 1.56, "quadrupole_splitting_mm_per_s": -0.16, "Vzz_1e21_V_per_m2": 1.9, "asymmetry": 0, "Vzz_axis": "along c"}}}, "structure": {"cell": {"a": 7.429, "c": 8.273}, "sites": [["Na", "2a", 0, 0, 0], ["Ag", "2b", 0, 0, 0.5], ["Ba", "2c", 0, 0.5, 0.25], ["Sn", "2d", 0, 0.5, 0.75], ["Se", "8g", 0.1917, 0.2919, 0.5791]], "relaxed_in": "r²SCAN+rVV10", "starting_structure": "a calculated one from the Open Quantum Materials Database"}, "ground_state": {"method": "r²SCAN+rVV10", "program": "dft", "energy_above_hull_meV_per_atom": 8, "magnetic_order": "none"}, "notes_on_the_results": {"notes": ["By Löwdin's projections, Sn's valence shell holds 1.24 s and 2.08 p electrons, of which the p orbital along the axis of Vzz holds 0.69 electrons, and the two across it 0.70 each on average. These counts move charge from anions to cations, so they compare only between sites with like neighbours, and to about 0.03 electron. In our tests an imbalance of under 0.2 electron followed the gradient poorly. In a few test crystals an s electron was worth about +3.6 mm/s of shift, and a p electron −0.4."]}, "run_times": {"this_property": ["r²SCAN+rVV10 single point with electric field gradients (8 atoms, 192 k-points): 29 s on 4 vCPUs (Intel Xeon).", "r²SCAN+rVV10 single point (8 atoms, 192 k-points): 40 s on 4 vCPUs (Intel Xeon).", "Together these used 4.6 vCPU-minutes."]}}